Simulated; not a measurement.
{"formula": "Li3Mn4O8", "space_group": "C2/m", "property": "magnetic ground state among collinear orders", "method": {"name": "r²SCAN+U (U = 1.7 eV on Mn)", "program": "dft", "known_error": "On oxides and halides with a U in our tests, it told rightly whether a magnet has a net moment or is an antiferromagnet in 158 of 184, missed measured ordered moments by 0.3 μB on average, and gave an order to 10 of 11 that really have none. Its competing phases and elements may have used any of our builds. Put on one zero, their energies agreed within 0.13 meV per atom in nine of ten, but about one magnetic run in fifty ended in another state."}, "notes": ["The moments are spins alone, and a site's is that within a sphere whose radius is about 0.4 of its atom's shortest bond.", "A label such as Mn1 counts that element's sites, in the structure's order.", "In our tests on oxides, the gap in r²SCAN with a U missed measured ones by 0.5 eV on average, and was about as often too wide as too narrow."], "caution": "Some of these results are doubtful; see the notes after them.", "structure": {"cell": {"a": 10.43, "b": 5.653, "c": 5.833, "beta": 122.76}, "sites": [["Li", "2a", 0, 0, 0], ["Li", "4f", 0.25, 0.25, 0.5], ["Mn", "2c", 0, 0, 0.5], ["Mn", "2d", 0, 0.5, 0.5], ["Mn", "4e", 0.25, 0.25, 0], ["O", "4i", 0.2205, 0, 0.7414], ["O", "4i", 0.2438, 0, 0.2152], ["O", "8j", 0.0074, 0.2446, 0.2875]], "relaxed_in": "r²SCAN+U (U = 1.7 eV on Mn)", "starting_structure": "a calculated one from the Materials Project"}, "values": {"magnetic_order": "ferrimagnetic", "kind_of_order_is_decided_in_this_method": true, "net_moment_μB_per_formula_unit": 1.0, "magnetisation_T": 0.081, "site_moments_μB": {"Mn1": -2.56, "Mn2": 3.32, "Mn3": [3.32, -3.32], "O2": 0.05, "O3": [0.04, -0.04]}, "list_of_orders": [{"order": "the ground state's order (spins opposed in all of the Mn1–Mn2 pairs at 2.84 Å, all of the Mn3–Mn3 pairs at 2.84 Å, all of the Mn1–Mn2 pairs at 5.21 Å and all at 5.33 Å)", "energy_meV_per_magnetic_atom": -31}, {"order": "spins opposed in all of the Mn1–Mn2 pairs at 2.84 Å, all of the Mn3–Mn3 pairs at 2.84 Å, all of the Mn1–Mn2 pairs at 5.21 Å and none at 5.33 Å", "energy_meV_per_magnetic_atom": -29}, {"order": "spins opposed in all of the Mn1–Mn2 pairs at 2.84 Å, all of the Mn3–Mn3 pairs at 2.84 Å, none of the Mn1–Mn2 pairs at 5.21 Å and none at 5.33 Å", "energy_meV_per_magnetic_atom": -29}, {"order": "parallel spins", "energy_meV_per_magnetic_atom": 0}]}, "ground_state": {"method": "r²SCAN+U", "program": "dft", "energy_above_hull_meV_per_atom": 36}, "notes_on_the_results": {"notes": ["By their coarse meshes of k-points, the list's energies can be several meV off.", "Spins are opposed in all of the Mn1–Mn2 pairs at 2.83 Å and in all of the Mn3–Mn3 pairs at 2.83 Å.", "This is the lowest state found from 18 collinear starts. The list's distances and energies, per Mn, are from rougher runs with fewer k-points, on the structure relaxed from parallel spins. With the two compared states relaxed and with the full k-points, this state lies 32 meV per Mn below parallel spins. The list leaves out further states, from −25 up.", "In its magnetic order, a distortion strains the crystal by up to 0.4%, which is averaged out in the structure that is given.", "The electrons with a U may settle in several states, and this is the lowest that a search found in this cell."]}}